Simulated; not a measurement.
{"formula": "LiBS3", "space_group": "Pnma", "property": "effective masses", "method": {"name": "r²SCAN without spin–orbit coupling or phonons, as the bare bands' conductivity masses, averaged over each edge's carriers at 300 K", "program": "The DFT code and BoltzTraP2 26.3.1", "known_error": "In our tests against HSE06 with spin–orbit coupling, r²SCAN's mean masses were 8% off for the electrons of 12 semiconductors and 13% off for the holes of nine, which were mostly too light."}, "notes": ["A carrier's mass is the harmonic mean over directions.", "The distance to the next band is the least at one k-point, among the states within 0.1 eV of the edge.", "Coordinates of k are in the reciprocal axes of the conventional cell.", "The remaining notes are on the crystal's structure and ground state.", "The gap in r²SCAN is typically 20 to 30% too narrow, by our tests."], "caution": "The crystal's structure or ground state is in some doubt; see the notes after the results.", "structure": {"cell": {"a": 5.562, "b": 9.073, "c": 6.369}, "sites": [["Li", "4a", 0, 0, 0], ["B", "4c", 0.0098, 0.25, 0.3967], ["S", "4c", 0.3632, 0.25, 0.3765], ["S", "8d", 0.0867, 0.5866, 0.4243]], "relaxed_in": "r²SCAN", "starting_structure": "a calculated one from the Alexandria database"}, "values": {"electron_mass_mₑ": 0.6, "electron_masses_by_direction_mₑ": {"along b": 0.25, "along a": 1.2, "along c": 5.1}, "electron_density_of_states_mass_mₑ": 2.0, "effective_density_of_conduction_states_at_300_K_per_cm3": 7.3e+19, "conduction_bottom_at": "zone-boundary point k = (0.5, 0, 0.5)", "distance_to_the_next_conduction_band_eV": 0.0, "hole_mass_mₑ": 1.7, "hole_masses_by_direction_mₑ": {"along b": 1.2, "along c": 1.6, "along a": 3.6}, "hole_density_of_states_mass_mₑ": 2.6, "effective_density_of_valence_states_at_300_K_per_cm3": 1e+20, "valence_top_at": "Γ", "distance_to_the_next_valence_band_eV": 0.1}, "ground_state": {"method": "r²SCAN", "program": "dft", "energy_above_hull_meV_per_atom": 33, "magnetic_order": "none"}, "notes_on_the_results": {"notes": ["Two bands meet at the conduction bottom, to within 5 meV.", "The remaining notes are on the crystal's structure and ground state.", "Learned potentials relaxed some other structures of this formula and put them higher, and DFT didn't calculate them, so one may still be lower."]}, "run_times": {"this_property": ["r²SCAN single point with band energies, 6 runs (20 atoms, 36 k-points): from 11 s (bands at 42 k-points) to 32 s (bands at 320 k-points) on 16 vCPUs (Intel Xeon), summing to 2.0 min.", "r²SCAN single point with band energies (20 atoms, 36 k-points, bands at 1 k-point): 12 s on 4 vCPUs (Intel Xeon).", "BoltzTraP2, band interpolation and Boltzmann transport (20 atoms, 4 bands, 718 irreducible k-points): 15 s on 4 vCPUs (AMD EPYC).", "Together these used 34 vCPU-minutes."]}}